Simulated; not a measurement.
{"fragment": "NH2", "formula": "H2N", "face": "tetragonal MoSi₂(110)", "about": "Part of a network of reactions for the thermal atomic layer deposition of MoSi2 on itself. The slab was cut from the crystal at rev-vdW-DF2's lattice (a = 3.215, c = 7.867 Å), and is 6.8 Å thick, with its lowest 50% of atoms held and Mo and Si outermost. In rev-vdW-DF2 its surface energy is 8% above that of the lowest face that was tried, (112), at chemical potentials midway between those of the film's equilibria with its two neighbouring solids. In rev-vdW-DF2's tests of this slab with Cl, CO and an adatom, a finer k-mesh than the energies' moved an energy of adsorption by up to 0.005 eV (0.2%), a wider cell (where the site was the same) by 0.007 eV (0.3%), and more held layers by 0.04 eV (2.1%), where the percentages are of those energies' mean size. The film is taken to be this form of the crystal, though it may grow in another, or be amorphous.", "method": "Plane-wave PAW DFT. rev-vdW-DF2 made the structures and vibrations, from starts that learned potentials proposed, and r²SCAN+rVV10, optB88-vdW and RPBE are single points on those structures. optB88-vdW is close kin to rev-vdW-DF2, so their agreement shows little, and RPBE has no dispersion, so it binds large fragments too weakly. A star marks what is adsorbed. Each fragment is alone in its cell on a clean face, where a film that grows is crowded and rough. Energies are electronic, with no zero-point energy unless they say so. The slab is Mo28Si56, with its lowest 42 atoms held, in a cell of 1.25 nm² by 22.5 Å, with a dipole correction. Its k-mesh is 2×2 shifted for structures and 3×3 for energies, which are extrapolated from a Gaussian smearing of 0.2 eV. Each energy had a search for lower electronic states. rev-vdW-DF2's also tested for a magnet, and the other methods have spin only where it found one. Free molecules and solids were relaxed in rev-vdW-DF2 too, in cells and meshes of their own, and each method has one cutoff for them and the slab. Atoms count as bonded within 1.22 times the sum of their covalent radii plus 0.1 Å, and hollows of different stacking aren't told apart. Wavenumbers are with the slab held still, so by the reduced mass the stretch of a bond to one of its atoms is too low, by up to about half where that atom is much the lighter.", "search": "The learned potential PET-MAD relaxed 32 starts, which were made by docking it at random sites. It then tried 16 changes to the lowest. Another learned potential relaxed 96 more starts. DFT relaxed 2 of the proposed structures.", "known_errors": ["Against 9 binding energies of H, O and small molecules on Ru, Rh and Ir, derived from measurements, the mean absolute error was 0.33 eV (29% of the mean size) in rev-vdW-DF2, 0.49 (43%) in r²SCAN+rVV10, 0.33 (29%) in optB88-vdW and 0.29 (25%) in RPBE. In rev-vdW-DF2, all of them were too strong. RPBE's error is mostly that of NH₃ and two alkanes, which it binds too weakly or not at all. In rev-vdW-DF2, 7 differences between them of over 0.2 eV (0.61 on average) were 25% off, and 100% had the right sign. So rev-vdW-DF2 missed our pass mark (0.2 eV and 25%, with differences under 50% off and 85% right in sign). Trends between faces are barely tested. No measured case had a halogen, a precursor or a large ligand, or was on Mo or a compound.", "A random 75 early fragments were searched again, about three times as hard and from another seed. In rev-vdW-DF2 that found a state over 0.1 eV lower (3% of a mean formation energy) in 6 of them, by at most 0.8 eV. The larger ones among them had had about 50 to 65 starts on PET-MAD, where later ones have 112."], "formation_energy_eV": {"reaction": "NH3(g) → NH2* + 0.5 H2(g)", "rev-vdW-DF2": -0.89, "r²SCAN+rVV10": -0.91, "optB88-vdW": -0.91, "RPBE": -0.36, "range": "0.55 eV, 72% of their mean size (0.02 eV without RPBE)", "signs": "agree"}, "in_rev-vdW-DF2": {"bonded": "N to 1 Mo and 1 Si", "bonds_to_the_slab_Å": {"N1–Si(s)": [1.85], "N1–Mo(s)": [2.31]}, "own_bonds_Å": {"N1–H2": 1.03, "N1–H3": 1.02}, "bader_charge_e": -0.7, "bader_charges_e": {"N1": -1.42, "H2": 0.36, "H3": 0.36}, "work_function_eV": {"clean": 4.45, "with_it": 4.15}, "d_band_centre_of_the_bonded_atoms_when_clean_eV": -0.11, "largest_move_of_a_slab_atom_Å": 0.23, "wavenumbers_cm-1": "253 287 505 669 752 798 1491 3297 3399", "poses_and_their_eV_above_it_on_the_structures_mesh": [["N to 1 Mo and 1 Si", 0.0], ["N to 1 Mo and 1 Si", 0.12]], "structure_Å": "N1 0.00 0.00 1.62; H2 -0.68 0.54 2.18; H3 0.59 -0.56 2.25; Si(s) -0.72 -0.88 0.17; Mo(s) 1.02 1.25 -0.03"}, "run_times": ["a search for a fragment's poses with the learned potential PET-MAD (87 atoms): 108 s on 16 vCPUs (AMD EPYC).", "relaxations with a learned potential, and not DFT (87 atoms): 6 s on one shared H100.", "rev-vdW-DF2 relaxation of a slab, 3 runs (84 to 87 atoms): 23 to 152 s each on 16 vCPUs (AMD EPYC).", "rev-vdW-DF2 single point on a slab, with a search for lower electronic states, 3 runs (84 to 87 atoms): 35 to 324 s each on 16 vCPUs (AMD EPYC, Intel Xeon).", "r²SCAN+rVV10 single point on a slab, with a search for lower electronic states, 2 runs (84 to 87 atoms): 162 to 251 s each on 16 vCPUs (Intel Xeon).", "optB88-vdW single point on a slab, with a search for lower electronic states, 2 runs (84 to 87 atoms): 63 to 153 s each on 16 vCPUs (Intel Xeon).", "RPBE single point on a slab, with a search for lower electronic states, 2 runs (84 to 87 atoms): 38 to 101 s each on 16 vCPUs (AMD EPYC, Intel Xeon).", "rev-vdW-DF2 force constants of an adsorbate by finite differences in the DFT code (87 atoms): 409 s on 16 vCPUs (Intel Xeon)."]}